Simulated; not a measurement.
{"property": "core-level binding energies and their shifts (XPS)", "surface": "β-Si₃N₄(0001) with 6.0 NH₂ and 6.0 NH per nm²", "species": "What this step leaves on the surface.", "step": "First ligand exchange, on β-Si₃N₄(0001) with 6.0 NH₂ and 6.0 NH per nm²: Sb(OEt)₃ binds at N–H and loses OEt as EtOH", "equation": "N–H* + Sb(OEt)₃ → N–Sb(OEt)₂* + EtOH", "notation": "A star marks what is bound to the surface. OEt is ethoxo.", "molecules": ["Sb(OEt)₃, triethoxoantimony", "EtOH, ethanol"], "structure_from": "r²SCAN+rVV10 in our DFT code relaxed it, after a search with a learned potential. In that functional the step's energy is -0.27 eV, where a negative one is downhill. That doesn't show that the step occurs, and the product may have lower forms.", "series": ["Core levels after a step on several surfaces: Sb(OEt)₃ binds at X–H and loses OEt as EtOH, changing the surface", "Core levels after a step on β-Si₃N₄(0001) with 6.0 NH₂ and 6.0 NH per nm²: M(OEt)₃ binds at N–H and loses OEt as EtOH, changing the central atom M", "Core levels after a step on β-Si₃N₄(0001) with 6.0 NH₂ and 6.0 NH per nm²: SbL₃ binds at N–H and loses L as HL, changing the ligand L"], "slab": "The slab was cut from the bulk crystal, with five atomic planes. Its lowest layers are held at the bulk's places, and their cut bonds are capped with H. Its top was annealed with the learned potential PET-MAD-S 1.6, and r²SCAN+rVV10 then chose among several forms. Here its cell has 45 Si, 69 N, 54 H, Sb, 4 C and 2 O in all, on 1.50 nm², which makes 0.67 of the added species per nm². The crystal's own narrow channels run straight through the slab, to its held back.", "definition": "A binding energy is the energy that takes one electron out of that atom's core shell, with the other electrons relaxed and the nuclei held, as in the main line of an X-ray photoelectron spectrum (XPS). It counts from the clean face's vacuum level, with the substrate's own lines held where they are on the clean face, as spectra are aligned in practice. A measured spectrum counts from the sample's Fermi level, and so lies several eV lower, so it's the distances between the lines here, the substrate's included, that compare with one. A shift is this line less the other, so that a positive one is a higher binding energy. Its initial-state part is the change in the depth of the shell's Kohn–Sham level without a hole, and its final-state part is the rest, which is negative where the hole is better screened. Satellites, multiplets and vibrations are left out.", "method": "Plane-wave PAW DFT in VASP 6.6.1, in r²SCAN, HSE06 and PBEsol, all on that one structure, with a cutoff of 450 eV, real-space projectors, Gaussian smearing of 0.05 eV, the Γ point, and the Coulomb kernel cut off across the vacuum. The PAW files are Si_GW, N_GW, H, Sb_d_GW, C and O. Each energy is the difference of two self-consistent total energies, with and without the hole (ΔSCF). The hole is spherical and has no spin, and the rest of the core is frozen. The runs have no spin. The electron leaves the slab. Our own classical correction turns the thin slab, with a hole in every cell, into a thick solid with one hole. It treats the hole as a charge in a layered dielectric (after Komsa and Pasquarello, Phys. Rev. Lett. 110, 095505, 2013), whose permittivity is the slab's own answer to a field in r²SCAN. With a hole the bands' fillings are held, with few or no empty bands, so VASP's warnings of too few bands and of their order are expected. The energy is minimised until a step gains under 3 meV, or for at most 16 steps (twice, if those still gain over 30), in PBEsol from the ground state's orbitals, and then in each other functional from the last one's. That aims at the state which grows out of the ground state, though where the hole pulls an empty level down, electrons can drift into it. Charges are Bader's, from critic2, and count the hole's own. They're only a rough guide to a shift, since a hole makes its atom's basin swell, and the border between two atoms of one element moves easily. So a species' gain of Bader electrons overstates what the hole draws from the slab, most of all where its atom is bonded to the surface. A bond here is a distance within about 0.4 Å of the sum of two covalent radii.", "scale": "The calculation gives only differences, so each functional is made to match one measured line of each element, which no shift depends on: Sb 3d5/2 at 528.2 eV from the Fermi level in antimony (as given by the X-Ray Data Booklet), with HSE06 made to match r²SCAN on SbH3 gas instead; O 1s at 539.9 eV in H2O gas (as given by Ozaki et al., 2016); C 1s at 290.84 eV in CH4 gas (as given by Wang and Chong, 2025); N 1s at 405.52 eV in NH3 gas (as given by Jana and Herbert, 2023); Si 2p3/2 at 107.1 eV in SiH4 gas (our estimate from the 107.3 eV that Ozaki et al., 2016 give for Si 2p, which we take for the doublet's centre). ", "known_errors": "Our lab check was on OH, water and small molecules on oxides, half of them on TiO₂. r²SCAN missed 14 measured shifts between two lines of one element in one sample by 0.30 eV on average, or 11% of their mean size (HSE06 by 0.31 eV and PBEsol by 0.29 eV), and by 1.1 at most, and had the right sign in 14 of the 14 of 0.2 eV or more. It missed 4 distances between lines of unlike elements by 0.34 eV on average, or 0.16% (HSE06 by 0.26 eV and PBEsol by 0.53 eV), and by 0.5 at most. That met our own marks. It had no case like this one, with such a species on this sort of substrate, so these values' errors may be larger. The scale of Sb is set in a metallic crystal, and carries over to other materials less well. On such scales r²SCAN's binding energies of gases were off from measurements by -0.1 to +0.1 eV for Sn, -1.2 to -0.3 eV for Ti, -1.1 to -0.3 eV for Cr, +0.3 to +0.4 eV for Fe and +0.2 to +0.9 eV for Co (at most 0.3%), and no other element was tested. A distance between such a line and another element's has that error too, and shifts between like compounds should be surer. On the molecules by which we chose the PAW files, r²SCAN's shifts differed on average from those of all-electron PySCF, whose whole core relaxes, by 0.01 eV for Sb (0%; 3 molecules; 0.03 eV in the final-state part alone), 0.03 eV for O (2%; 8 molecules; 0.05 eV in the final-state part alone), 0.05 eV for C (1%; 10 molecules; 0.03 eV in the final-state part alone), 0.04 eV for N (1%; 8 molecules; 0.02 eV in the final-state part alone) and 0.18 eV for Si (7%; 6 molecules; 0.11 eV in the final-state part alone). In tests on a few insulators and semiconductors, a line moved by 0.03 eV on average and 0.16 at most with the holes twice as far apart, at the same coverage (21 holes, in PBEsol); by 0.03 eV on average and 0.10 at most with a thicker slab (9 holes, in PBEsol); by 0.01 eV on average and 0.08 at most with a finer k-mesh (15 holes, in PBEsol); by 0.03 eV on average and 0.13 at most with a cutoff of 600 eV and exact projectors (9 holes, in r²SCAN). Between our thin slabs of one compound, the distance of the substrate's own lines from each other varies by up to about 0.4 eV (0.7 in SrTiO₃). No shift of a surface species from a free molecule was checked against measurements, and such a one also has the error of the face's vacuum level. The lines are for this coverage, and include the field of the species in the other cells. In three PBEsol tests outside metals, a quarter of the coverage moved a line by 0.14 to 0.37 eV, or 14 to 27% of the species' change to the vacuum level. A line also depends on its structure: bonds 0.02 Å shorter moved one molecule's Hf 4f by 0.22 eV.", "substrate": {"about": "Its own lines are of a hole on one atom near the clean slab's middle, which is only 4 Å under its outermost atoms, moved by their initial-state shifts to the mean of that element's atoms there.", "binding_energy_eV": {"Si 2p3/2": {"r²SCAN": 104.67, "HSE06": 104.68, "PBEsol": 104.55}, "N 1s": {"r²SCAN": 400.42, "HSE06": 400.44, "PBEsol": 400.55}}, "standard_deviation_of_those_atoms'_levels_in_r²SCAN_eV": {"Si": 0.05, "N": 0.1}, "electronic_permittivity_in_the_slab's_middle_in_r²SCAN": 4.1, "change_of_the_vacuum_level_from_the_clean_face's_in_r²SCAN_eV": 0.26}, "lines": [{"line": "Sb 3d5/2", "atom": "Sb1", "which_is": "Sb in C4H10O2Sb, bonded to 2 O, and to N of the surface", "atoms_like_it_with_itself": 1, "bond_lengths_ang": {"O": [1.97, 1.98], "surface N": [1.99]}, "height_over_the_clean_face's_outermost_heavy_atom_ang": 1.8, "doubt": "Its energy was slow to settle, probably as electrons drifted into a level that the hole pulls down. So every functional's value may include some or all of that transfer, and a measured line may be split, or lie higher. ", "binding_energy_eV": {"r²SCAN": 534.04, "HSE06": 534.17, "PBEsol": 533.98}, "shifts": [{"from": "free Sb(OEt)3's Sb bonded to 3 O", "eV": {"r²SCAN": -1.85, "HSE06": -1.86, "PBEsol": -1.84}, "initial-state_part_in_r²SCAN_eV": -0.72, "final-state_part_in_r²SCAN_eV": -1.13}], "in_r²SCAN": {"bader_charge_without_and_with_the_hole_e": [1.76, 2.09], "species'_gain_of_bader_electrons_with_the_hole": 0.32, "correction_for_the_hole's_images_already_included_eV": 2.38}}, {"line": "O 1s", "atom": "O2", "which_is": "O in C4H10O2Sb, bonded to C and Sb", "atoms_like_it_with_itself": 2, "bond_lengths_ang": {"C": [1.43], "Sb": [1.97]}, "height_over_the_clean_face's_outermost_heavy_atom_ang": 2.4, "doubt": "Its energy was slow to settle, probably as electrons drifted into a level that the hole pulls down. So every functional's value may include some or all of that transfer, and a measured line may be split, or lie higher. ", "binding_energy_eV": {"r²SCAN": 535.31, "HSE06": 535.28, "PBEsol": 535.44}, "shifts": [{"from": "free Sb(OEt)3's O bonded to C and Sb", "eV": {"r²SCAN": -1.65, "HSE06": -1.66, "PBEsol": -1.66}, "initial-state_part_in_r²SCAN_eV": -0.64, "final-state_part_in_r²SCAN_eV": -1.01}], "in_r²SCAN": {"bader_charge_without_and_with_the_hole_e": [-1.19, -0.71], "species'_gain_of_bader_electrons_with_the_hole": 0.18, "range_of_the_like_atoms'_initial-state_shifts_from_this_one_eV": [0.0, 0.08], "correction_for_the_hole's_images_already_included_eV": 2.42}}, {"line": "C 1s", "atom": "C3", "which_is": "C in C4H10O2Sb, bonded to 2 H, O and C", "atoms_like_it_with_itself": 2, "bond_lengths_ang": {"H": [1.1, 1.1], "O": [1.43], "C": [1.51]}, "height_over_the_clean_face's_outermost_heavy_atom_ang": 2.0, "doubt": "Its energy was slow to settle, probably as electrons drifted into a level that the hole pulls down. So every functional's value may include some or all of that transfer, and a measured line may be split, or lie higher. ", "binding_energy_eV": {"r²SCAN": 290.09, "HSE06": 290.11, "PBEsol": 290.04}, "shifts": [{"from": "free Sb(OEt)3's C bonded to 2 H, O and C", "eV": {"r²SCAN": -1.7, "HSE06": -1.71, "PBEsol": -1.76}, "initial-state_part_in_r²SCAN_eV": -0.69, "final-state_part_in_r²SCAN_eV": -1.01}], "in_r²SCAN": {"bader_charge_without_and_with_the_hole_e": [0.52, -0.59], "species'_gain_of_bader_electrons_with_the_hole": 0.11, "range_of_the_like_atoms'_initial-state_shifts_from_this_one_eV": [0.0, 0.3], "correction_for_the_hole's_images_already_included_eV": 2.4}}, {"line": "C 1s", "atom": "C4", "which_is": "C in C4H10O2Sb, bonded to 3 H and C", "atoms_like_it_with_itself": 2, "bond_lengths_ang": {"H": [1.09, 1.09, 1.09], "C": [1.51]}, "height_over_the_clean_face's_outermost_heavy_atom_ang": 2.8, "doubt": "Its energy was slow to settle, probably as electrons drifted into a level that the hole pulls down. So every functional's value may include some or all of that transfer, and a measured line may be split, or lie higher. ", "binding_energy_eV": {"r²SCAN": 289.14, "HSE06": 289.13, "PBEsol": 289.16}, "shifts": [{"from": "free Sb(OEt)3's C bonded to 3 H and C", "eV": {"r²SCAN": -1.29, "HSE06": -1.3, "PBEsol": -1.3}, "initial-state_part_in_r²SCAN_eV": -0.38, "final-state_part_in_r²SCAN_eV": -0.91}], "in_r²SCAN": {"bader_charge_without_and_with_the_hole_e": [0.01, -1.11], "species'_gain_of_bader_electrons_with_the_hole": 0.08, "range_of_the_like_atoms'_initial-state_shifts_from_this_one_eV": [0.0, 0.1], "correction_for_the_hole's_images_already_included_eV": 2.51}}, {"line": "N 1s", "atom": "N5", "which_is": "surface N bonded to H and Si, and to Sb of the species", "atoms_like_it_with_itself": 1, "bond_lengths_ang": {"H": [1.02], "Si": [1.72], "species Sb": [1.99]}, "hydrogen_bonds": ["accepted from N, 2.38 Å from the H", "donated to N, 2.15 Å from the H"], "height_over_the_clean_face's_outermost_heavy_atom_ang": 0.0, "doubt": "Its energy was slow to settle, probably as electrons drifted into a level that the hole pulls down. So every functional's value may include some or all of that transfer, and a measured line may be split, or lie higher. ", "binding_energy_eV": {"r²SCAN": 401.24, "HSE06": 401.27, "PBEsol": 401.36}, "shifts": [{"from": "the substrate's own line", "eV": {"r²SCAN": 0.82, "HSE06": 0.84, "PBEsol": 0.81}, "initial-state_part_in_r²SCAN_eV": 0.76, "final-state_part_in_r²SCAN_eV": 0.06}], "in_r²SCAN": {"bader_charge_without_and_with_the_hole_e": [-1.75, -1.46], "correction_for_the_hole's_images_already_included_eV": 2.23}}], "agreement_of_the_functionals": {"shifts_whose_sign_they_agree_on": 5, "shifts_whose_sign_they_disagree_on": 0, "their_mean_span": "0.03 eV, or 2% of the shifts' mean size"}, "clean_face's_top_atoms'_binding_energies_in_r²SCAN_eV": ["N bonded to 2 H and Si, 0.0 Å deep: 402.16", "N bonded to H and 2 Si, 1.5 Å deep: 400.95", "N bonded to 3 Si, 1.2 Å deep: 400.59", "N bonded to 3 Si, 2.9 Å deep: 400.64"], "structure": {"about": "In Å, with z along the outward normal. The atoms with lines are numbered, and the rest of the species and the slab's nearest atoms follow.", "cell_ang": [[13.158, 0.0, 0.0], [-6.579, 11.395, 0.0], [0.0, 0.0, 24.0]], "atoms": ["Sb1 0.00 0.00 0.00", "O2 1.71 -0.80 0.57", "C3 2.01 -2.13 0.16", "C4 3.14 -2.66 1.01", "N5 -0.13 -0.83 -1.81", "H 3.44 -3.66 0.68", "H 2.85 -2.71 2.06", "H 4.01 -2.00 0.94", "H 2.30 -2.15 -0.90", "H 1.13 -2.78 0.26", "C -1.98 -2.91 2.40", "C -1.11 -1.70 2.12", "O -1.12 -1.47 0.72", "H -1.58 -3.79 1.89", "H -3.00 -2.74 2.06", "H -2.00 -3.12 3.48", "H -1.50 -0.83 2.66", "H -0.09 -1.88 2.47", "H -0.37 -1.82 -1.78", "Si -0.61 0.02 -3.23", "H 5.09 -1.17 -0.97", "H 2.07 -0.38 -2.59", "H 3.95 -2.90 -2.62", "H 0.81 -3.34 -2.63", "H 3.19 -4.68 -1.69", "H 3.96 -0.14 -1.61", "N 0.06 1.60 -3.04", "N 4.60 -0.90 -1.80", "H 1.78 -5.20 -0.96", "N -2.30 0.23 -3.31", "N 0.05 -3.28 -3.30", "N -0.18 -0.82 -4.68", "N 2.21 -4.88 -1.81", "H -1.47 -4.88 -0.95", "H -2.65 0.87 -2.61", "N 2.43 0.26 -3.30", "H 1.75 2.46 -0.95", "H -1.49 2.73 -0.94", "H -3.39 -0.93 -1.63", "Si 0.53 -2.39 -4.68", "N 4.29 -3.58 -3.30", "H 6.50 -4.07 -0.95"]}, "run_times": ["the ground state of a slab in VASP, in PBEsol and then r²SCAN and then HSE06, with its answer to a field (175 atoms): 3,296 s on 16 vCPUs (AMD EPYC).", "a core hole of a slab in VASP, in PBEsol and then r²SCAN and then HSE06, 5 runs (175 atoms): 1,671 to 2,736 s each on 16 vCPUs (AMD EPYC, Intel Xeon)."]}